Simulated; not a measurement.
{"step": "Ir(CH2CHCH2)3* + O* → Ir(CH2CHCH2)2(CH2CCH2)* + OH*", "face": "Ir(211)", "about": "Part of a network of reactions for the thermal atomic layer deposition of Ir on itself. The slab was cut from the crystal at rev-vdW-DF2's lattice (a = 3.859 Å), and is 8.5 Å thick, with its lowest 50% of atoms held. It has (111) terraces three atoms wide, between (100) steps. In rev-vdW-DF2's tests of this slab with Cl, CO and an adatom, a finer k-mesh than the energies' moved an energy of adsorption by up to 0.008 eV (0.4%), a wider cell (where the site was the same) by 0.009 eV (0.5%), and more held layers by 0.02 eV (1.2%), where the percentages are of those energies' mean size.", "method": "Plane-wave PAW DFT in our DFT code. rev-vdW-DF2 made the structures and vibrations, from starts that learned potentials proposed, and r²SCAN+rVV10, optB88-vdW and RPBE are single points on those structures. optB88-vdW is close kin to rev-vdW-DF2, so their agreement shows little, and RPBE has no dispersion, so it binds large fragments too weakly. A star marks what is adsorbed. Each fragment is alone in its cell on a clean face, where a film that grows is crowded and rough. Energies are electronic, with no zero-point energy unless they say so. The slab is Ir120, with its lowest 60 atoms held, in a cell of 1.82 nm² by 25 Å, with a dipole correction. Its k-mesh is 2×2 shifted for structures and 2×2 shifted for energies, which are extrapolated from a Gaussian smearing of 0.2 eV. Each energy had a search for lower electronic states. rev-vdW-DF2's also tested for a magnet, and the other methods have spin only where it found one. Wavenumbers are with the slab held still, so by the reduced mass the stretch of a bond to one of its atoms is too low, by up to about half where that atom is much the lighter. Reactants and products are each at their lowest found, and apart, from runs that aren't among those timed here. For a metal complex that any cycle doses, a whole silane, H2, O2, O3 and N2O, that is only among the forms in which it lands from the gas. Atoms count as bonded within 1.22 times the sum of their covalent radii plus 0.1 Å, and hollows of different stacking aren't told apart.", "search": "The learned potential PET-MAD began 18 scans and 40 guesses with the bonds half made, and refined the lowest, which it also tried at 24 other places. Another learned potential climbed from 32 copies of the lowest tops. DFT tried 2 of the lowest paths, and a lower one may exist. Moves between sites and conformers are taken to be faster than the step. One calculator jumped between all these structures, which is the likely cause of any warning on its trajectory's energy.", "known_errors": ["Against 15 barriers of small molecules on Ru, Rh, Ir and NiAl, derived from measurements (three are those of functionals that match molecular beams, one of them RPBE), the mean absolute error was 0.41 eV (46% of the mean size) in rev-vdW-DF2, 0.50 (55%) in r²SCAN+rVV10, 0.35 (39%) in optB88-vdW and 0.16 (18%) in RPBE. On average rev-vdW-DF2 put the 7 from the gas 0.56 eV (77%) too low, the 5 splittings on the surface 0.29 eV (31%) too low and the 3 recombinations 0.28 eV (22%) too high. In rev-vdW-DF2, 29 differences between them of over 0.2 eV (0.87 on average) were 58% off, and 86% had the right sign. So rev-vdW-DF2 missed our pass mark (0.2 eV and 25%, with differences under 50% off and 85% right in sign). RPBE met it. Trends between faces are barely tested. No measured case had a halogen, a precursor or a large ligand, or was on Mo or a silicide.", "In all 26 whole reactions that were checked against tabulated enthalpies (of metal halides, carbonyls and RuO₄), all four methods put the way from the gaseous precursor to the film too far uphill, by a mean 1.6 to 1.9 eV a molecule (47% to 57% of the mean size). Their spread doesn't show this error, and how it's shared among the steps is unknown.", "A random 162 steps were searched again on PET-MAD alone, about three times as hard and from another seed. In rev-vdW-DF2 its top was over 0.1 eV lower (about 14% of a typical barrier) in 24, and that much higher in 11. Only 10 of the lower ones were converged saddles that lead to the products, and those were at most 0.5 eV lower.", "As a test of the program alone, VASP made r²SCAN+rVV10 single points on the same structures for 1099 steps of smaller fragments without spin. Its barriers differed from our DFT code's by a mean 0.004 eV (0.6% of their mean size), and by at most 0.03."], "outcome": "The top is a saddle that was converged on DFT's forces, with a negative curvature along its mode. DFT relaxations from its two sides gave the structures before and after it. Those could stop at 0.05 eV/Å, so either may be a shelf and no true minimum.", "top_above_the_reactants_eV": {"r²SCAN+rVV10": 2.72, "optB88-vdW": 2.49, "RPBE": 2.88}, "reaction_energy_eV": {"rev-vdW-DF2": -0.57, "r²SCAN+rVV10": -0.53, "optB88-vdW": -0.55, "RPBE": -0.54, "range": "0.04 eV, 7% of their mean size (0.04 eV without RPBE)", "signs": "agree"}, "rates": {"about": "By transition-state theory, at kT/h over the highest in free energy of the top and the two sides, with no tunnelling, diffusion or count of equivalent paths. Where two fragments meet, a constant is per site, and is to be multiplied by both coverages. The adsorbate's atoms vibrate harmonically on a rigid slab, with imaginary modes and those under 50 cm⁻¹ raised to that, which understates the entropy of what is loosely bound.", "°C": [200, 300, 400], "forward": {"rev-vdW-DF2_zero_point_change_to_the_top_eV": -0.12, "rev-vdW-DF2_prefactor_over_the_top_at_300_°C_per_s": "5.2e+12", "log10_rate_constant_per_s": {"rev-vdW-DF2": [-13.0, -8.5, -5.3], "r²SCAN+rVV10": [-15.1, -10.2, -6.7], "optB88-vdW": [-12.7, -8.2, -5.0], "RPBE": [-16.7, -11.5, -7.9], "range": [4.0, 3.3, 2.9], "range_without_RPBE": [2.4, 2.0, 1.7]}}, "backward": {"rev-vdW-DF2_zero_point_change_to_the_top_eV": -0.08, "rev-vdW-DF2_prefactor_over_the_top_at_300_°C_per_s": "2.6e+12", "log10_rate_constant_per_s": {"rev-vdW-DF2": [-19.8, -14.2, -10.2], "r²SCAN+rVV10": [-21.4, -15.5, -11.3], "optB88-vdW": [-19.2, -13.7, -9.8], "RPBE": [-23.2, -17.0, -12.6], "range": [4.0, 3.3, 2.8], "range_without_RPBE": [2.2, 1.8, 1.5]}}}, "in_rev-vdW-DF2": {"apart": {"Ir(CH2CHCH2)3*": "Ir to 5 Ir; C to 1 Ir (×4); C to 2 Ir; H to 1 Ir", "O*": "O to 2 Ir", "Ir(CH2CHCH2)2(CH2CCH2)*": "Ir to 5 Ir; C to 1 Ir (×5); C to 2 Ir", "OH*": "O to 2 Ir"}, "along_the_path": {"before": {"eV_against_the_top_on_the_structures_mesh": -1.18, "parting_C13–H14_Å": 1.11, "forming_H14–O26_Å": 2.71, "bonded": "Ir to 5 Ir; C to 2 Ir; H to 1 Ir; C to 1 Ir (×4); O to 2 Ir"}, "top": {"eV_against_the_top_on_the_structures_mesh": 0.0, "parting_C13–H14_Å": 1.3, "forming_H14–O26_Å": 1.4, "bonded": "Ir to 5 Ir; C to 1 Ir (×4); O to 2 Ir"}, "after": {"eV_against_the_top_on_the_structures_mesh": -1.02, "parting_C13–H14_Å": 2.43, "forming_H14–O26_Å": 0.98, "bonded": "Ir to 5 Ir; C to 1 Ir (×4); O to 2 Ir"}}, "at_the_top": {"bonds_to_the_slab_Å": {"Ir1–Ir(s)": [2.65, 2.77, 2.78, 2.79, 2.91], "C2–Ir(s)": [2.14], "C13–Ir(s)": [2.17], "C18–Ir(s)": [2.18], "C21–Ir(s)": [2.23], "O26–Ir(s)": [2.0, 2.01]}, "own_bonds_Å": {"C2–H4": 1.16, "Ir1–C5": 2.21, "C2–C5": 1.5, "Ir1–C7": 2.2, "C5–C7": 1.42, "C10–C13": 1.38, "C13–H14": 1.3, "Ir1–C15": 2.21, "C13–C15": 1.49, "C18–C21": 1.42, "Ir1–C23": 2.17, "C21–C23": 1.46}, "bader_charge_e": -0.72, "bader_charges_e": {"Ir1": 0.33, "C2": -0.14, "C5": -0.05, "C7": -0.1, "C10": -0.05, "C13": -0.23, "C15": -0.1, "C18": -0.1, "C21": -0.07, "C23": -0.08, "O26": -0.83}, "work_function_eV": {"clean": 5.53, "with_it": 4.81}, "d_band_centre_of_the_bonded_atoms_when_clean_eV": -2.11, "largest_move_of_a_slab_atom_Å": 0.14, "wavenumbers_cm-1": "1136i 79 94 99 126 126 149 165 174 194 210 235 281 311 324 338 350 352 379 382 396 443 446 465 501 531 540 597 620 657 754 770 772 825 850 872 874 897 913 931 937 949 979 990 1055 1060 1067 1080 1115 1141 1169 1184 1190 1204 1217 1298 1345 1350 1357 1405 1428 1439 1452 1484 2323 2887 2927 2942 2972 2984 2987 2992 3006 3013 3066 3073 3097 3098"}}, "notes": ["Whatever has over nine atoms other than H is in a wider cell than the rest. Each energy is taken against its own cell's clean slab."], "run_times": ["a search for a fragment's poses with the learned potential PET-MAD (145 atoms): 1,991 s on 16 vCPUs (Intel Xeon).", "a search for a step's saddles with the learned potential PET-MAD (146 atoms): 4,434 s on 16 vCPUs (AMD EPYC).", "rev-vdW-DF2 search for a saddle and its ends in our DFT code, with the learned potential PET-MAD choosing the steps, 2 runs (146 atoms): 2,438 to 2,646 s each on 16 vCPUs (AMD EPYC).", "rev-vdW-DF2 relaxation of a slab in our DFT code (120 atoms): 117 s on 16 vCPUs (AMD EPYC).", "rev-vdW-DF2 single point on a slab in our DFT code, with a search for lower electronic states, 3 runs (120 to 146 atoms): 74 to 821 s each on 16 vCPUs (AMD EPYC, Intel Xeon).", "r²SCAN+rVV10 single point on a slab in our DFT code, with a search for lower electronic states, 2 runs (120 to 146 atoms): 294 to 1,094 s each on 16 vCPUs (AMD EPYC, Intel Xeon).", "optB88-vdW single point on a slab in our DFT code, with a search for lower electronic states, 2 runs (120 to 146 atoms): 106 to 201 s each on 16 vCPUs (AMD EPYC, Intel Xeon).", "RPBE single point on a slab in our DFT code, with a search for lower electronic states, 2 runs (120 to 146 atoms): 81 to 176 s each on 16 vCPUs (AMD EPYC, Intel Xeon).", "searches for saddles and their ends with a learned potential, and not DFT (146 atoms): 30 s on one shared H100.", "rev-vdW-DF2 force constants of an adsorbate by finite differences in our DFT code, 5 runs (146 atoms): 1,204 to 1,987 s each on 16 vCPUs (AMD EPYC, Intel Xeon)."]}